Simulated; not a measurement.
{"formula": "CeRu4P12", "space_group": "Im-3", "property": "a lanthanide's 4f levels, the gap with them, and whether a valence holds", "method": {"name": "r²SCAN+U on the 4f shell, starting from the crystal as relaxed in r²SCAN", "program": "our DFT code", "settings": {"U": 5, "valence": 3}, "run_in": "r²SCAN+U, with Ce³⁺ and U = 5 eV", "in_general": "The crystal is recalculated, unmoved, with U on the 4f electrons, their spins usually parallel, without spin–orbit coupling or multiplets. Gaps are mostly too narrow: at U = 5 eV, EuO gets 0.3 eV in its measured cell, against 0.9 measured (Steeneken, arXiv:1203.6771), and less if relaxed without U. Trivalent ions' 4f levels lie too low against anions' states (empty ones by 1.5–2.5 eV in four oxides), widening Ce³⁺'s gaps. Our DFT code or VASP gives the states and their weights on the 4f shell, and our own scripts steer the shell to its valence and read the levels from those weights.", "caveats": ["The U of 5 eV was chosen here among published values, partly by the measured gaps of the lanthanides' sesquioxides, which may have included this crystal."]}, "notes": ["Which orbitals are filled was chosen by a search in PBEsol+U, which doesn't prove that no filling is lower."], "structure": {"cell": {"a": 8.065}, "sites": [["Ce", "2a", 0, 0, 0], ["Ru", "8c", 0.25, 0.25, 0.25], ["P", "24g", 0, 0.1436, 0.3567]], "relaxed_in": "r²SCAN", "starting_structure": "a calculated one from the Materials Project"}, "values": {"band_gap_with_the_4f_electrons_by_r²SCAN+U_in_eV": 0, "position_of_the_highest_filled_4f_level_by_r²SCAN+U_in_eV": -2.9, "position_of_the_lowest_empty_4f_level_by_r²SCAN+U_in_eV": 2.8, "whether_the_4f_shell_keeps_its_valence_in_r²SCAN+U": true}, "notes_on_the_results": {"notes": ["4f levels: our DFT code calculated the crystal again in r²SCAN+U, with U − J = 5 eV on Ce's 4f electrons, which are in the valence, without spin–orbit coupling and without moving an atom. It started Ce as Ce³⁺, 4f¹, with all 4f spins parallel.", "The shell keeps that count. Its empty orbitals take 0.14 electrons more, by mixing with the neighbours' states.", "The highest filled 4f level is centred 2.9 eV below the Fermi level, and the lowest empty one 2.8 eV above the Fermi level.", "Band gap with the 4f electrons: none.", "The spin moment on Ce is 1.00 μB, and the net spin moment 1.00 μB per formula unit. By Hund's rules the free ion has an orbital moment too, which is left out here, and which opposes the spin, for J = 5/2 and gJ = 2.14 μB."]}, "run_times": {"this_calculation": ["Our DFT code, r²SCAN+U ground state, after a search of 4f occupations in PBEsol+U (17 atoms, 3×3×3 k-mesh, spin-polarised): 12 s on 16 vCPUs (AMD EPYC)."]}}